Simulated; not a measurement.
{"formula": "Rb2MgHf2Se6", "space_group": "C2/m", "property": "spin–orbit splittings at the band edges", "method": {"name": "r²SCAN with spin–orbit coupling", "program": "dft", "known_error": "In our tests on 11 semiconductors with no atom heavier than tellurium, r²SCAN's split-off energies were typically 5% under the measured ones (in Carrier and Wei, arXiv:cond-mat/0403409), while its gaps are usually too narrow, and its spin splittings have had only one test against measurement (Sakano et al., arXiv:1205.3005)."}, "notes": ["The bands, and so the gap, were made self-consistent with spin–orbit coupling, with no atom moved.", "The crystal has an inversion, which with time reversal keeps every level twofold, so no band's spins are split.", "Coordinates of k are in the reciprocal axes of the conventional cell.", "The remaining notes are on the crystal's structure and ground state.", "The gap in r²SCAN+rVV10 is typically 20 to 30% too narrow, by our tests.", "With spin–orbit coupling a gap in r²SCAN+rVV10 is usually too narrow, so it needn't be nearer the real one than the gap without."], "caution": "Some of these results are doubtful; see the notes after them.", "structure": {"cell": {"a": 6.726, "b": 11.644, "c": 8.347, "beta": 105.14}, "sites": [["Rb", "4g", 0, 0.164, 0], ["Mg", "2c", 0, 0, 0.5], ["Hf", "4h", 0, 0.3331, 0.5], ["Se", "4i", 0.284, 0, 0.312], ["Se", "8j", 0.2317, 0.1697, 0.6867]], "relaxed_in": "r²SCAN+rVV10", "starting_structure": "a calculated one from the Alexandria database"}, "values": {"r²SCAN_gap_without_the_coupling_eV": 1.73, "r²SCAN_gap_with_the_coupling_eV": 1.57, "valence_top_at": "Γ", "conduction_bottom_at": "zone-boundary point k = (0, 1, 0)", "valence_spin_splitting_meV": 0, "valence_spin_splitting_coefficient_α_eV_Å": 0, "conduction_spin_splitting_meV": 0, "conduction_spin_splitting_coefficient_α_eV_Å": 0}, "ground_state": {"method": "r²SCAN+rVV10", "program": "dft", "energy_above_hull_meV_per_atom": 0, "magnetic_order": "none"}, "notes_on_the_results": {"notes": ["Without the coupling, the valence edge at Γ has three levels within 725 meV. With it, the second pair of levels there lies 268 meV lower than the first, and the third 965 meV lower. The closest fit to one threefold level has a split-off energy of 485 meV. That doesn't count as a value, since levels so far apart may be unrelated, and fit by chance.", "Without the coupling, the conduction edge isn't a threefold level that lies clear of the other bands, so it gets no split-off energy."]}, "run_times": {"this_property": ["r²SCAN single point, 2 runs (11 atoms): 20 s (30 k-points) and 48 s (135 k-points) on 4 vCPUs (Intel Xeon).", "r²SCAN single point with band energies (11 atoms, 30 k-points, bands at 77 k-points): 15 s on 16 vCPUs (Intel Xeon).", "r²SCAN single point with band energies, 2 runs (11 atoms, 30 k-points): 33 s (bands at 36 k-points) and 42 s (bands at 34 k-points) on 4 vCPUs (Intel Xeon).", "r²SCAN+SOC single point with band energies (11 atoms, 30 k-points, with a search for the band edges over many further k-points): 19 s on 16 vCPUs (AMD EPYC).", "Together these used 19 vCPU-minutes."]}}